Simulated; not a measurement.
{"formula": "Mn2Mo3O8", "space_group": "P6_3mc", "property": "the gap and the moments in a hybrid functional", "method": {"name": "a hybrid functional, starting from the crystal as relaxed in r²SCAN+U (U = 1.7 eV on Mn and 2.7 eV on Mo)", "program": "dft", "settings": {"hybrid": "r2SCANh"}, "run_in": "r²SCANh", "as_run": ["The DFT code calculated the crystal as relaxed in r²SCAN+U, with no atom moved and in its magnetic order, in r²SCANh, which has 10% exact exchange at every range, with the rest of exchange and correlation from r²SCAN."], "in_general": "Bands and any moments are made self-consistent in the hybrid from the ground state's magnetic order, with atoms held and without spin–orbit coupling. The less a crystal screens, the more exact exchange it needs. In our tests against 125 nonmagnetic solids' measured gaps, HSE06 was mostly nearer where PBE0 gave under 5 eV, which averaged 0.5 too wide. PBE0 was nearer above. Beyond 6.5 eV both fell short. The DFT code gives the levels and the moments, and our own scripts find the band edges among them."}, "notes": ["The DFT code calculated the crystal as relaxed in r²SCAN+U, with no atom moved and in its magnetic order, in r²SCANh, which has 10% exact exchange at every range, with the rest of exchange and correlation from r²SCAN."], "structure": {"cell": {"a": 5.799, "c": 10.303}, "sites": [["Mn", "2b", "1/3", "2/3", 0], ["Mn", "2b", "1/3", "2/3", 0.4381], ["Mo", "6c", 0.1453, 0.8547, 0.7021], ["O", "2a", 0, 0, 0.0637], ["O", "2b", "1/3", "2/3", 0.8031], ["O", "6c", 0.1644, 0.8356, 0.3159], ["O", "6c", 0.4876, 0.5124, 0.5929]], "relaxed_in": "r²SCAN+U (U = 1.7 eV on Mn and 2.7 eV on Mo)", "starting_structure": "a measured one from the Crystallography Open Database"}, "values": {"band_gap_by_r²SCANh_in_eV": 2.28}, "notes_on_the_results": {"notes": ["Band gap (r²SCANh): 2.28 eV, direct, at M. r²SCAN+U's own gap is 1.98 eV, and direct.", "Moments in r²SCANh: Mn1 4.03 (4.03 before), Mn2 4.17 (4.17 before) μB, with a net moment of 0.00 μB per formula unit."]}, "run_times": {"this_calculation": ["r²SCANh single point with band energies (26 atoms, 32 k-points, bands at 2 k-points, spin-polarised): 3.0 min on 16 vCPUs (AMD EPYC).", "PBEsol+U single point (26 atoms, 18 k-points, spin-polarised): 11 s on 4 vCPUs (AMD EPYC).", "r²SCANh single point (26 atoms, 32 k-points, spin-polarised): 2.4 min on 16 vCPUs (Intel Xeon).", "Together these used 88 vCPU-minutes."]}}